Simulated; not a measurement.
{"formula": "Li2PbUO6", "space_group": "R3", "property": "spin–orbit splittings at the band edges", "method": {"name": "r²SCAN with spin–orbit coupling", "program": "dft", "known_error": "In our tests on 11 semiconductors with no atom heavier than tellurium, r²SCAN's split-off energies were typically 5% under the measured ones (in Carrier and Wei, arXiv:cond-mat/0403409), while its gaps are usually too narrow, and its spin splittings have had only one test against measurement (Sakano et al., arXiv:1205.3005)."}, "notes": ["The bands, and so the gap, were made self-consistent with spin–orbit coupling, with no atom moved.", "Coordinates of k are in the reciprocal axes of the conventional cell.", "The remaining notes are on the crystal's structure and ground state.", "Where empty 5f levels set the gap, that in r²SCAN can be far narrower than a hybrid functional's, and we haven't tested it against measurement.", "With spin–orbit coupling a gap in r²SCAN is usually too narrow, so it needn't be nearer the real one than the gap without."], "values": {"r²SCAN_gap_without_the_coupling_eV": 1.81, "r²SCAN_gap_with_the_coupling_eV": 1.66, "valence_top_at": "near k = (0.44, 0.04, 0.49)", "conduction_bottom_at": "near k = (0.01, 0.01, 1.5)", "valence_spin_splitting_meV": 30, "valence_spin_splitting_coefficient_α_eV_Å": 0.22, "conduction_spin_splitting_meV": 6, "conduction_spin_splitting_coefficient_α_eV_Å": 0.09}, "structure": {"cell": {"a": 5.358, "c": 14.667}, "sites": [["Li", "3a", 0, 0, 0], ["Li", "3a", 0, 0, 0.493], ["Pb", "3a", 0, 0, 0.2166], ["U", "3a", 0, 0, 0.7145], ["O", "9b", 0.0245, 0.6838, 0.789], ["O", "9b", 0.0299, 0.3564, 0.2936]], "relaxed_in": "r²SCAN", "starting_structure": "a calculated one from the Alexandria database"}, "ground_state": {"method": "r²SCAN", "program": "dft", "energy_above_hull_meV_per_atom": 40, "magnetic_order": "none"}, "notes_on_the_results": {"notes": ["Without the coupling, neither edge is a threefold level that lies clear of the other bands, so no split-off energy is given.", "Spins at the valence edge: the band's two branches lie 30 meV apart. The edge lies 0.075 Å⁻¹ from the zone-boundary point k = (0.5, 0, 0.5), where time reversal makes them meet, and 8.1 meV higher than the band there. Near that point they part by 2αk, with a linear coefficient α of 0.22 eV Å roughly along [1 0 0] and 0.05 across it. The spins keep mostly to one axis, roughly along [3 −3 1]. Their component along it makes up 96% of their squared length, with each direction of k weighted by its splitting squared. The points that are equivalent to it, or nearly, have other axes, and over them all the share is 43%. Rashba's pattern makes up 12% of the spins' squared length, with the same weights.", "Spins at the conduction edge: the band's two branches lie 5.6 meV apart. The edge lies 0.033 Å⁻¹ from the zone-boundary point k = (0, 0, 1.5), where time reversal makes them meet, and 1.4 meV lower than the band there. Near that point they part by 2αk, with a linear coefficient α of 0.09 eV Å in every direction. The spins mix Rashba's pattern with a radial one. Their component along any one axis makes up at most 46% of their squared length, with each direction of k weighted by its splitting squared. But the spin–orbit field that splits the branches keeps less to one axis than the spins do, since they follow it more fully along some axes than along others. The field's share, which is the largest α² over the sum of α² along α's three principal axes, is 33%, and counts as the overall share. Rashba's pattern makes up 48% of the spins' squared length, with the same weights."]}, "run_times": {"this_property": ["r²SCAN+SOC single point with band energies (10 atoms, 98 k-points, with a search for the band edges over many further k-points): 9 s on 16 vCPUs (AMD EPYC)."]}}